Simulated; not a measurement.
{"formula": "NaHoP4O12", "space_group": "P2_1/c", "property": "orbital make-up of the electronic states", "method": {"name": "r²SCAN, with Löwdin's projections of the states", "program": "our DFT code", "known_error": "In our tests on 61 crystals, our DFT code and VASP agreed within 0.05 eV on a centre and 1 point on a share nine times in ten, but another choice of orbitals often changes a share by 10 to 60% of itself, and typically moves a centre by 0.1 eV, or by 0.3 for an early metal's d and 0.7 for a metal's p."}, "notes": ["Our DFT code projects the states on free atoms' orbitals, made orthogonal by Löwdin's method, and our own script averages over energy, so counts and shares are approximate.", "A shell's centre is the mean energy of the middle 80% of its filled states, over all its element's atoms, and its marks are the means around their 10% and 90% points. Its count includes its share of the bonds, so a formally empty shell has one too.", "What a shell has below the lowest energy that is counted, as in the 2s bands of N, O and F, is left out, so its count can be short.", "Energies are from the valence-band top, and states are counted down to −12 eV. A shell may have gaps between its marks, so its centre is a mean and needn't be a level. Weight in a distant band can pull a mark far out, and the centre too.", "The shares of the highest filled and the lowest empty state are means over any states that are degenerate with them. Those within 0.3 eV can differ, since a flatter band nearby can outweigh that state.", "The d shell of Ho is wide enough to take in part of the neighbours' states, so its weight in the filled states can be too high.", "The remaining notes are on the crystal's structure and ground state.", "Ho is calculated as trivalent, with its 4f electrons held in the core, so their moment and levels are left out. Its PAW file is pslibrary's, regenerated with an added f projector that was set by agreement with VASP.", "The gap in r²SCAN is usually too narrow, but the 4f levels that are left out, above all Pr's and Tb's, can really lie inside a wide gap, and make the real one narrower still."], "caution": "Some of these results are doubtful; see the notes after them.", "structure": {"cell": {"a": 7.151, "b": 12.991, "c": 11.957, "beta": 126.04}, "sites": [["Na", "4e", 0.0615, 0.2228, 0.0617], ["Ho", "4e", 0.4636, 0.2189, 0.9766], ["P", "4e", 0.0054, 0.6035, 0.2558], ["P", "4e", 0.1117, 0.6152, 0.7368], ["P", "4e", 0.3455, 0.6291, 0.1969], ["P", "4e", 0.4336, 0.0915, 0.7017], ["O", "4e", 0.0741, 0.5123, 0.792], ["O", "4e", 0.0937, 0.6279, 0.1636], ["O", "4e", 0.1017, 0.1491, 0.8973], ["O", "4e", 0.1936, 0.6109, 0.4071], ["O", "4e", 0.2057, 0.1676, 0.2973], ["O", "4e", 0.2225, 0.689, 0.8538], ["O", "4e", 0.2906, 0.5807, 0.7049], ["O", "4e", 0.3334, 0.7125, 0.1075], ["O", "4e", 0.3474, 0.1637, 0.584], ["O", "4e", 0.3531, 0.5214, 0.1352], ["O", "4e", 0.366, 0.1114, 0.7962], ["O", "4e", 0.4758, 0.1327, 0.151]], "relaxed_in": "r²SCAN", "starting_structure": "a calculated one from the Materials Project"}, "values": {"filled_shells": {"Ho 5d": {"electrons_per_atom": 1.1, "centre_eV": -3.54, "lower_mark_eV": -5.7, "upper_mark_eV": -1.0}, "P 3p": {"electrons_per_atom": 1.1, "centre_eV": -5.57, "lower_mark_eV": -9.9, "upper_mark_eV": -1.9}, "O 2p": {"electrons_per_atom": 5.0, "centre_eV": -2.72, "lower_mark_eV": -6.9, "upper_mark_eV": -0.5}}, "shares_within_0.3_eV_of_the_valence_band_top_percent": {"O 2p": 97, "P 3p": 1, "the rest": 2}, "shares_within_0.3_eV_of_the_conduction_band_bottom_percent": {"Ho 5d": 7, "O 2p": 4, "P 3p": 1, "the rest": 88}, "shares_of_the_highest_filled_state_percent": {"O 2p": 97, "P 3p": 1, "the rest": 2}, "shares_of_the_lowest_empty_state_percent": {"Ho 5d": 4, "O 2p": 3, "P 3p": 1, "the rest": 92}}, "ground_state": {"method": "r²SCAN", "program": "our DFT code", "energy_above_hull_meV_per_atom": 0, "magnetic_order_without_4f_moments": "none"}, "notes_on_the_results": {"notes": ["The rest of the states lies in shells that aren't named, such as most elements' outer s, or in no orbital, as between the atoms. At the conduction-band bottom it is so large that the named shells are a poor description. Most metals' empty p shells aren't projected on, so their neighbours' counts and shares take in part of that weight."]}, "run_times": {"this_property": ["Our DFT code, r²SCAN single point with density of states (72 atoms, 36 k-points, 240-point k-mesh for the density of states): 4.6 min on 16 vCPUs (AMD EPYC)."]}}